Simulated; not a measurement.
{"formula": "BaSr3Ge2", "space_group": "Pmc2_1", "property": "dielectric response", "method": {"name": "r²SCAN perturbation theory, at 0 K", "program": "dft", "known_error": "In our tests against measurements, in r²SCAN, electronic permittivities of main-group and closed-shell compounds were typically 4% too high (65 crystals), and static ones from 20 to 40 were 16% off (20, mostly measured at room temperature)."}, "notes": ["In our tests on crystals that have gaps under 1.5 eV and no Pb or Bi, the electronic permittivity was up to 40% off.", "The indices and the reflectance, at normal incidence, hold well below the gap and above the vibrations, and the polarisability is by Clausius and Mossotti's relation. A single permittivity is a mean over directions, and the single index and the reflectance follow from the mean electronic permittivity. The principal indices are listed lowest first, and the birefringence is their spread.", "Tensors have x along a and y in the plane of a and b, and a Born tensor is that of the atom at its site's listed position, with a row for each direction of the field. An element's sites are numbered in the structure's order.", "The listed frequencies are harmonic, at Γ and transverse, with each degenerate set given once. Stability away from Γ wasn't calculated.", "The static permittivity is for a cell that keeps its shape, so it leaves out any part from a piezoelectric strain."], "caution": "Some of these results are doubtful; see the notes after them.", "values": {"static_permittivity": 29.0, "electronic_permittivity": 13.9, "ionic_permittivity": 15.2, "refractive_index": 3.72, "principal_refractive_indices": [3.606, 3.763, 3.802], "birefringence": 0.196, "reflectance_below_the_gap": 0.333, "electronic_polarisability_Å3_per_formula_unit": 40.8, "static_permittivity_tensor": [[34.3, 0, 0], [0, 23.4, 0], [0, 0, 29.4]], "electronic_permittivity_tensor": [[14.5, 0, 0], [0, 13.0, 0], [0, 0, 14.2]], "born_charges_e": [{"site": "Ba", "mean": 2.35, "tensor": [[2.65, 0, 0], [0, 2.06, 0.09], [0, 0.14, 2.34]]}, {"site": "Sr1", "mean": 1.57, "tensor": [[1.45, 0, 0], [0, 1.61, -0.01], [0, 0.11, 1.66]]}, {"site": "Sr2", "mean": 1.65, "tensor": [[1.6, 0, 0], [0, 1.61, 0.09], [0, 0.13, 1.73]]}, {"site": "Sr3", "mean": 2.3, "tensor": [[2.52, 0, 0], [0, 2.22, 0.04], [0, 0.01, 2.14]]}, {"site": "Ge1", "mean": -3.88, "tensor": [[-3.94, 0, 0], [0, -3.81, -0.1], [0, 0.2, -3.88]]}, {"site": "Ge2", "mean": -3.99, "tensor": [[-4.28, 0, 0], [0, -3.68, -0.14], [0, -0.01, -4.0]]}], "infrared_active_frequencies_cm-1": [51, 54, 55, 57, 68, 71, 72, 81, 85, 89, 98, 99, 104, 105, 113, 115, 116, 118, 123, 126, 131, 131, 138, 140, 142, 148, 149], "permittivity_that_each_adds": [1.06, 0.76, 0.29, 0.02, 0.1, 0.17, 4.65, 0.0, 1.64, 0.22, 0.54, 0.32, 0.14, 0.06, 0.48, 0.33, 0.44, 1.74, 0.06, 0.0, 0.01, 1.08, 0.59, 0.06, 0.0, 0.05, 0.37], "other_optical_frequencies_cm-1": [50, 68, 75, 84, 129, 137], "highest_polar_longitudinal_frequency_cm-1": 166}, "structure": {"cell": {"a": 5.222, "b": 9.624, "c": 8.385}, "sites": [["Ba", "2a", 0, 0.076, 0], ["Sr", "2a", 0, 0.3323, 0.3714], ["Sr", "2b", 0.5, 0.1735, 0.6665], ["Sr", "2b", 0.5, 0.4254, 0.0426], ["Ge", "2a", 0, 0.3538, 0.7575], ["Ge", "2b", 0.5, 0.1523, 0.2777]], "relaxed_in": "r²SCAN", "starting_structure": "a calculated one from the Alexandria database"}, "ground_state": {"method": "r²SCAN", "program": "dft", "energy_above_hull_meV_per_atom": 4, "magnetic_order": "none"}, "notes_on_the_results": {"notes": ["The k-mesh may be coarse for the vibrations. It wasn't refined further, since a small error in their forces would change the static permittivity by under 4%.", "The least direct gap is only 0.37 eV in r²SCAN, whose gaps are usually too narrow, so the electronic permittivity and the figures that grow with it may be too large. In our tests r²SCAN's ε∞ was 7% above measurement in GaAs, but 29% in Cu₂O, whose band edge has d states.", "Of the 15.2 that the ions add to the mean permittivity, 4.65 comes from the vibration at 72 cm⁻¹ (kinetic energy 46% Ba, 37% Ge and 17% Sr), 1.74 from that at 118 cm⁻¹ (51% Sr and 44% Ge) and 1.64 from that at 85 cm⁻¹ (68% Sr, 19% Ge and 13% Ba). The lowest vibration that adds 0.1 or more is at 51 cm⁻¹ (53% Ba, 37% Sr and 10% Ge), and adds 1.06. The polar vibrations' mean frequency, weighted by what each adds and taken over inverse squares, is 79 cm⁻¹.", "The lowest optical vibration's kinetic energy is 60% Ba, 22% Sr and 18% Ge, and the highest one's 59% Ge and 37% Sr.", "The remaining notes are on the crystal's structure and ground state.", "In r²SCAN, a gap as narrow as this crystal's is often half the real one, or less."]}, "run_times": {"this_property": ["r²SCAN DFPT Γ-point phonons, permittivity and Born charges with their ground state (12 atoms, 90 k-points, further k-points of its own for the field's response): 5.0 min on 16 vCPUs (Intel Xeon)."]}}